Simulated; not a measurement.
{"formula": "Cs3Ce3ThTe8", "space_group": "R-3m", "property": "refractive index and optical absorption", "method": {"name": "r²SCAN+rVV10 by independent particles, moved to HSE06's gap, without excitons, local fields, phonons or spin–orbit coupling", "program": "dft", "known_error": "We have no test on magnets, and in our tests on 54 other crystals with direct gaps over 1.2 eV, it missed the refractive index measured below the gap by 3% on average."}, "notes": ["Spin–orbit coupling, which is left out, splits a partly filled f shell, and may change the gap and this spectrum markedly.", "The onsets share the error of HSE06's gap. We have no test on such magnets, and in our tests on 44 magnetic insulators of 3d metals HSE06 missed the measured gap by 0.7 eV on average.", "The remaining notes are on the crystal's structure and ground state.", "r²SCAN leaves the 4f electron of trivalent Ce at the Fermi level, which can make an insulator a metal. A partly filled 4f shell has several states in r²SCAN, and a calculation can end in one that is up to 0.1 eV per atom above the lowest.", "r²SCAN+rVV10 can choose the wrong magnetic order, or give one to a crystal that really has none."], "caution": "Some of these results are doubtful; see the notes after them.", "structure": {"cell": {"a": 9.251, "c": 26.944}, "sites": [["Cs", "9d", 0.5, 0, 0.5], ["Ce", "9e", 0.5, 0, 0], ["Th", "3a", 0, 0, 0], ["Te", "6c", 0, 0, 0.268], ["Te", "18h", 0.164, 0.836, 0.0647]], "relaxed_in": "r²SCAN+rVV10", "starting_structure": "a calculated one from the Alexandria database"}, "values": {"refractive_index_at_long_wavelengths": 2.28, "electronic_permittivity": 5.19, "refractive_index_at_589_nm": 2.46, "refractive_index_at_589_nm_by_polarisation": {"across c": 2.54, "along c": 2.3}, "birefringence_at_long_wavelengths": 0.142, "birefringence_at_589_nm": 0.238, "abbe_number": null, "onset_of_direct_absorption_at_1_per_μm_eV": 2.16, "onset_above_band_gap_eV": 0.06, "onset_of_direct_absorption_at_10_per_μm_eV": 3.49, "direct_absorption_at_589_nm_per_μm": 0, "efficiency_of_an_ideal_solar_cell_0.5_μm_thick_by_direct_absorption_percent": 8.2}, "ground_state": {"method": "r²SCAN+rVV10", "program": "dft", "energy_above_hull_meV_per_atom": 10, "magnetic_order": "ferromagnetic", "kind_of_order_is_decided_in_this_method": false}, "notes_on_the_results": {"notes": ["Every transition is moved up by 1.15 eV, which makes the least direct gap 2.13 eV, as in HSE06. The band gap in HSE06 is 2.10 eV, and without a phonon or the flip of a spin nothing is absorbed between the two.", "The transition across r²SCAN+rVV10's least direct gap, at Γ, is weak: its Kane energy 2|p|²/m is 0.02 eV, as a mean over polarisations (0.04 across c and 0.00 along c). That is summed over the 2 transitions within about 0.03 eV of the lowest. The first transition at that point whose mean Kane energy is 1 eV or more lies 1.28 eV higher.", "Some polarisation reaches 1 per μm at 2.14 eV, but from 2.26 to 3.30 eV none does, and only at 3.32 eV do they all. By axis, it is first reached at 2.14 eV across c and 3.30 eV along c. In between, the strongest absorption falls back to 0.17 per μm, at 2.88 eV.", "Up to 9 eV, the mean ε₂, smoothed by 0.1 eV, has peaks of 8.0 at 4.1 eV and 8.1 at 6.6 eV.", "The mean index rises by 0.1261 from 656 to 486 nm, for an Abbe number of 11.6, which doesn't count, since the crystal absorbs at or near those wavelengths.", "Sunlight (AM1.5G) offers 12.5 mA/cm² above the band gap of 2.10 eV, of which a film 500 nm thick on a mirror, with no reflection at its front, absorbs 5.0. With only the radiative loss of a perfect absorber with that gap, a film's efficiency would be 8.2%. That is as uncertain as the absorption near the edge.", "The shift exceeds the gap that it corrects, so the strength of the absorption near the edge is uncertain. Where that absorption is strong, the index is uncertain too, even at long wavelengths. In a magnet one shift for all transitions is crude, and those within an ion's own shell, which colour many such crystals, are missing. If p, d or f levels of Te form a band edge, spin–orbit coupling mixes them, which can brighten a weak or forbidden transition, though not one that parity forbids, and can shrink the spread between polarisations. r²SCAN+rVV10 misplaces the f levels of Ce, so the transitions from or to them are unreliable.", "A weaker band lies below the main absorption, and the onset at 1 per μm may be either's.", "The remaining notes are on the crystal's structure and ground state.", "The magnetic order is undecided, since the lowest states are too close to rank with confidence.", "The magnetic order is in doubt, since the runs that ranked the orders may have filled the orbitals differently.", "Beside the open 4f shell of trivalent Ce, the gap in r²SCAN+rVV10 usually opens at the 4f levels, and one of this size was typically a third of HSE06's in our tests."]}, "run_times": {"this_property": ["HSE06 single point with band energies (15 atoms, 16 k-points, bands at 2 k-points, spin-polarised): 8.6 min on 16 vCPUs (Intel Xeon).", "r²SCAN+rVV10 single point with independent-particle optics, 2 runs (15 atoms, 4×4×4 k-mesh, spin-polarised): 2.2 min (1 k-point for the optics, 76 empty bands) and 32 min (157 empty bands, k·p interpolation between the k-points) on 16 vCPUs.", "Together these used 12 vCPU-hours."]}}